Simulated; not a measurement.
{"material": "amorphous SiO₂/largely crystalline HfO₂ with an oxide layer of 75% Tl and 25% Lu", "family": "dipole layers between amorphous silica and largely crystalline hafnia", "design": {"dopant": "Tl", "codopant": "Lu", "share": 25}, "added_cations_1e14_per_cm2": {"Lu": 1.81, "Tl": 5.44}, "method": "Learned potentials made this structure. NEP89 quenched the two films, and PET-MAD relaxed them, and then, with every mass set to 25 u, melted the middle of the stack at 5000 K, held it at 3200 K for 4.5 ps, cooled it to 1400 K in 9 ps and then to 100 K, and relaxed it. r²SCAN at 500 eV (PAW, Γ point, dipole correction) then relaxed it for up to 12 steps, towards 0.12 eV/Å. Atoms tagged 0 stayed where the potentials put them, and those tagged 2 moved as one body. The undoped stacks' and crystalline oxides' values were calculated beforehand in the DFT code, with the same PAW files. A threshold shift is the vacuum step of a blank, which is the same stack with a layer of HfO₂, less this stack's.", "check_against_measurements": "This method missed its check: for six elements, differences between mean shifts were 0.32 V off, where 0.25 was allowed and predicting no change gives 0.44. That supports a large change's direction, and not its size. The other quantities are unchecked. No measured shift was compared for Lu. No measured shift was compared for Tl.", "limits": "There is no silicon channel, gate metal or fixed charge, and the layer was put at the interface by hand. The potentials have no explicit long-range electrostatics. PET-MAD's energies favour large dipoles more than r²SCAN's do, so it probably exaggerates differences between layers. The slab's free faces can set its gap. The melt's height is fixed by an assumed volume for each oxide, which the added thickness mostly repeats.", "note": "This is one small glass. Its step scatters from glass to glass by 0.6 to 1.2 V, depending on the layer, so only the mean of many is a prediction. A state's shares are as the DFT code divides it among the atoms, and another division would give other shares.", "zero_of_the_shifts": "The blank only adds HfO₂ to HfO₂, which should shift nothing, yet its vacuum step lies 0.26 ± 0.05 V from that of the stack with no layer, for an unknown cause. So the zero of these shifts is unsure by about that much, and those from the blank were mostly more negative than the measured ones.", "threshold_shift_of_all_cells_V": {"mean": -0.872, "standard_error": 0.071, "cells": 125, "mean_from_the_stack_with_no_layer": -0.607}, "r2SCAN": {"vacuum_step_hafnia_less_silica_eV": -0.25, "slab_gap_eV": 3.633, "highest_filled_state_shares": {"O": 0.63, "Si": 0.01, "Hf": 0.03, "Tl": 0.31, "Lu": 0.03}, "lowest_empty_state_shares": {"O": 0.3, "Si": 0.01, "Hf": 0.04, "Tl": 0.65, "Lu": 0.01}, "threshold_shift_V": -0.204, "largest_force_left_eV_per_angstrom": 0.09, "dopants": {"Lu": {"effective_coordination_number": 5.19, "oxygen_bond_angstrom": 2.211, "share_of_its_oxygens_on_Si": 0.55, "share_of_its_oxygens_on_Hf": 0.45}, "Tl": {"effective_coordination_number": 4.72, "oxygen_bond_angstrom": 2.809, "share_of_its_oxygens_on_Si": 0.71, "share_of_its_oxygens_on_Hf": 0.45}}, "Si_O_Si_bridges": 42, "oxygens_on_one_Si": 12, "O_O_bonds": 0}, "structure_from_the_learned_potentials": {"cell_angstrom": [10.5, 10.5, 30.0], "elements": "O O Si Si Si O O O Si O O Si O O Si O Si O Si Si O O O O O Si O Si O O O O Si O Si Si O O Si O O O O Si O O O O O O Si O O Si O O O O O O Si O Si O Si Si O O O Si Si O O O O O O O Hf O O Hf O Hf O Hf Hf O Hf O Hf Hf O O Hf O O O Hf O O O O O O Hf O O Hf O O Hf O O Hf O Hf O Hf O Hf Hf Hf O Hf O Hf O O O Hf O O O O O O O O O Hf O O Hf Tl O O O Tl O O Lu Tl Tl O Tl Tl Lu", "tags": "11100011100110011011101000011110000000100010011110101111001111101011100022111121112122111221121122212221122111211111211112212211121212112211111211111111111111", "positions_angstrom": [[5.354, 8.251, 13.663], [8.438, 8.823, 11.073], [0.706, 6.401, 11.284], [5.177, 0.056, 7.234], [10.236, 8.836, 7.619], [8.065, 0.122, 8.933], [1.48, 5.058, 11.879], [3.663, 0.82, 10.603], [7.127, 1.904, 13.457], [1.141, 4.42, 8.013], [4.697, 5.555, 6.053], [7.918, 3.292, 11.071], [6.152, 3.218, 13.796], [2.021, 5.082, 5.648], [1.091, 3.98, 6.447], [0.634, 10.137, 13.17], [6.132, 6.812, 13.63], [6.965, 6.523, 7.196], [9.072, 10.025, 10.087], [6.19, 3.708, 9.559], [1.086, 6.415, 9.697], [5.476, 10.496, 8.796], [7.888, 6.784, 9.591], [4.266, 1.364, 6.834], [8.49, 2.088, 7.204], [3.159, 6.142, 6.179], [2.283, 10.496, 5.863], [5.199, 0.856, 10.14], [7.685, 3.017, 9.451], [1.458, 10.293, 10.706], [6.603, 4.412, 10.991], [9.384, 10.019, 6.824], [2.674, 8.983, 6.377], [4.204, 9.258, 6.954], [2.622, 1.268, 6.847], [8.585, 3.684, 6.86], [8.774, 4.814, 8.04], [2.877, 6.382, 7.766], [2.187, 1.064, 10.052], [6.706, 0.15, 6.627], [2.934, 7.616, 5.495], [1.292, 8.655, 7.208], [3.717, 3.428, 14.641], [8.154, 0.487, 7.355], [1.854, 2.555, 6.268], [7.127, 6.902, 12.284], [3.678, 0.808, 14.092], [5.803, 10.4, 11.291], [3.031, 4.666, 9.859], [9.471, 7.399, 7.427], [2.513, 3.924, 11.243], [7.084, 4.106, 6.269], [9.328, 3.593, 11.681], [2.74, 2.043, 14.541], [5.248, 2.415, 9.712], [6.819, 6.578, 15.064], [10.009, 3.853, 6.014], [5.543, 4.683, 8.417], [1.138, 7.817, 11.905], [9.603, 6.383, 11.531], [8.261, 7.2, 11.139], [5.018, 5.589, 13.452], [1.565, 9.399, 12.09], [2.164, 1.002, 8.406], [4.737, 3.98, 13.477], [2.068, 5.464, 8.829], [7.213, 2.026, 11.835], [1.74, 2.527, 10.73], [3.858, 3.655, 12.11], [8.352, 6.4, 8.059], [6.032, 5.204, 6.943], [10.206, 9.215, 9.2], [9.378, 3.352, 22.861], [1.872, 10.212, 22.242], [9.85, 1.688, 20.852], [8.633, 1.903, 14.034], [8.836, 10.101, 18.204], [9.912, 6.73, 18.92], [3.314, 8.613, 22.69], [4.173, 5.162, 17.018], [10.262, 5.134, 20.871], [8.861, 8.504, 19.297], [9.956, 8.696, 24.505], [5.9, 3.746, 21.705], [1.902, 1.618, 24.167], [3.083, 1.576, 22.504], [4.832, 10.075, 13.016], [5.021, 5.746, 21.666], [5.693, 2.017, 19.018], [4.131, 3.394, 22.656], [8.689, 1.433, 22.656], [0.786, 0.126, 20.499], [7.239, 1.065, 20.107], [6.813, 4.769, 23.401], [5.989, 0.005, 21.559], [5.264, 9.265, 19.851], [9.768, 7.046, 22.619], [7.215, 7.759, 24.432], [5.94, 6.633, 23.48], [6.408, 0.542, 13.928], [9.883, 10.188, 22.365], [1.507, 3.568, 22.367], [1.983, 8.664, 24.32], [6.847, 2.18, 22.454], [4.481, 8.312, 17.013], [0.629, 6.939, 24.08], [1.726, 6.828, 22.382], [2.093, 1.743, 20.693], [6.061, 7.434, 20.526], [4.33, 1.249, 17.891], [1.895, 5.043, 24.39], [2.342, 1.502, 17.988], [0.425, 1.227, 18.699], [1.537, 2.469, 13.582], [8.817, 1.532, 18.868], [2.269, 6.812, 18.652], [8.722, 5.256, 22.621], [7.489, 5.014, 17.513], [0.813, 3.414, 20.291], [4.834, 6.68, 19.122], [1.093, 6.819, 20.317], [3.026, 5.189, 22.681], [0.514, 3.401, 24.061], [7.355, 7.177, 18.931], [8.385, 8.556, 23.027], [9.898, 1.436, 24.348], [3.605, 8.529, 18.83], [2.364, 5.062, 20.612], [0.18, 8.717, 20.234], [7.382, 10.349, 23.024], [3.606, 5.062, 18.899], [9.919, 5.227, 24.402], [2.142, 3.473, 18.602], [5.399, 8.404, 22.243], [7.428, 6.848, 22.023], [2.918, 8.133, 20.782], [3.944, 6.779, 23.742], [4.31, 0.037, 22.928], [2.318, 10.091, 18.886], [7.614, 4.56, 20.781], [8.595, 5.172, 19.115], [7.733, 8.97, 20.877], [4.833, 1.557, 20.873], [0.69, 10.286, 23.954], [8.991, 9.38, 13.957], [9.689, 3.505, 18.864], [9.529, 0.698, 11.02], [2.168, 1.791, 16.059], [8.59, 4.457, 15.403], [5.143, 3.853, 19.618], [7.287, 2.131, 17.774], [10.278, 1.868, 12.594], [6.387, 10.197, 16.491], [2.915, 8.081, 15.202], [3.134, 9.213, 12.413], [1.918, 4.803, 15.914], [4.956, 7.85, 9.916], [5.911, 6.422, 17.073]]}, "structure_after_r2SCAN": {"cell_angstrom": [10.5, 10.5, 30.0], "elements": "O O Si Si Si O O O Si O O Si O O Si O Si O Si Si O O O O O Si O Si O O O O Si O Si Si O O Si O O O O Si O O O O O O Si O O Si O O O O O O Si O Si O Si Si O O O Si Si O O O O O O O Hf O O Hf O Hf O Hf Hf O Hf O Hf Hf O O Hf O O O Hf O O O O O O Hf O O Hf O O Hf O O Hf O Hf O Hf O Hf Hf Hf O Hf O Hf O O O Hf O O O O O O O O O Hf O O Hf Tl O O O Tl O O Lu Tl Tl O Tl Tl Lu", "tags": "11100011100110011011101000011110000000100010011110101111001111101011100022111121112122111221121122212221122111211111211112212211121212112211111211111111111111", "positions_angstrom": [[5.488, 8.381, 13.593], [8.492, 8.901, 11.076], [0.766, 6.463, 11.294], [5.177, 0.056, 7.234], [10.236, 8.836, 7.619], [8.065, 0.122, 8.933], [1.536, 5.118, 11.885], [3.684, 0.83, 10.579], [7.197, 2.039, 13.44], [1.141, 4.42, 8.013], [4.697, 5.555, 6.053], [7.976, 3.332, 11.015], [6.236, 3.364, 13.753], [2.021, 5.082, 5.648], [1.091, 3.98, 6.447], [0.706, 10.262, 13.137], [6.289, 6.966, 13.55], [6.965, 6.523, 7.196], [9.112, 10.081, 10.075], [6.203, 3.723, 9.554], [1.125, 6.45, 9.703], [5.476, 10.496, 8.796], [7.963, 6.823, 9.576], [4.266, 1.364, 6.834], [8.49, 2.088, 7.204], [3.159, 6.142, 6.179], [2.283, 10.496, 5.863], [5.216, 0.872, 10.126], [7.686, 3.014, 9.417], [1.508, 10.279, 10.676], [6.662, 4.45, 10.957], [9.384, 10.019, 6.824], [2.674, 8.983, 6.377], [4.204, 9.258, 6.954], [2.622, 1.268, 6.847], [8.585, 3.684, 6.86], [8.774, 4.814, 8.04], [2.877, 6.382, 7.766], [2.208, 1.08, 10.051], [6.706, 0.15, 6.627], [2.934, 7.616, 5.495], [1.292, 8.655, 7.208], [3.797, 3.739, 14.619], [8.154, 0.487, 7.355], [1.854, 2.555, 6.268], [7.16, 6.975, 12.156], [3.743, 1.128, 13.927], [5.827, 10.488, 11.334], [3.035, 4.652, 9.837], [9.471, 7.399, 7.427], [2.559, 3.972, 11.258], [7.084, 4.106, 6.269], [9.403, 3.645, 11.583], [2.864, 2.338, 14.507], [5.256, 2.438, 9.724], [7.157, 6.809, 14.883], [10.009, 3.853, 6.014], [5.543, 4.683, 8.417], [1.246, 7.866, 11.924], [9.668, 6.484, 11.548], [8.334, 7.279, 11.086], [5.164, 5.76, 13.415], [1.64, 9.461, 12.105], [2.164, 1.002, 8.406], [4.843, 4.168, 13.441], [2.068, 5.464, 8.829], [7.285, 2.088, 11.825], [1.794, 2.538, 10.798], [3.939, 3.792, 12.096], [8.352, 6.4, 8.059], [6.032, 5.204, 6.943], [10.206, 9.215, 9.2], [10.182, 4.019, 22.729], [2.676, 10.88, 22.111], [10.596, 2.368, 20.727], [8.712, 2.01, 13.999], [9.646, 10.76, 18.111], [10.722, 7.381, 18.775], [4.118, 9.28, 22.559], [4.916, 5.854, 16.858], [11.044, 5.796, 20.742], [9.659, 9.153, 19.172], [10.76, 9.363, 24.374], [6.703, 4.422, 21.578], [2.706, 2.285, 24.036], [3.887, 2.243, 22.373], [4.891, 10.229, 13.08], [5.827, 6.41, 21.548], [6.461, 2.667, 18.873], [4.935, 4.061, 22.525], [9.493, 2.1, 22.525], [1.541, 0.772, 20.42], [8.002, 1.707, 19.936], [7.617, 5.436, 23.27], [6.789, 0.664, 21.429], [6.063, 9.91, 19.703], [10.572, 7.713, 22.488], [8.019, 8.426, 24.3], [6.744, 7.3, 23.349], [6.462, 0.704, 13.975], [10.687, 10.854, 22.234], [2.311, 4.235, 22.236], [2.787, 9.331, 24.189], [7.647, 2.836, 22.282], [5.246, 8.916, 16.897], [1.433, 7.606, 23.949], [2.53, 7.495, 22.25], [2.866, 2.406, 20.567], [6.854, 8.083, 20.4], [5.099, 1.909, 17.716], [2.699, 5.71, 24.258], [3.1, 2.063, 17.944], [1.193, 1.881, 18.647], [1.546, 2.72, 13.685], [9.591, 2.186, 18.74], [3.048, 7.473, 18.497], [9.526, 5.923, 22.49], [8.285, 5.685, 17.389], [1.599, 4.066, 20.166], [5.601, 7.305, 19.028], [1.883, 7.47, 20.188], [3.83, 5.856, 22.55], [1.318, 4.068, 23.93], [8.147, 7.834, 18.805], [9.189, 9.223, 22.896], [10.702, 2.103, 24.217], [4.4, 9.169, 18.727], [3.149, 5.717, 20.459], [0.963, 9.36, 20.132], [8.186, 11.016, 22.893], [4.362, 5.691, 18.724], [10.723, 5.894, 24.27], [2.905, 4.097, 18.441], [6.203, 9.071, 22.112], [8.231, 7.517, 21.892], [3.734, 8.766, 20.661], [4.748, 7.446, 23.611], [5.114, 0.704, 22.797], [3.1, 10.72, 18.853], [8.406, 5.223, 20.636], [9.391, 5.838, 18.979], [8.541, 9.638, 20.745], [5.602, 2.197, 20.721], [1.494, 10.953, 23.823], [9.05, 9.456, 13.857], [10.495, 4.174, 18.694], [9.605, 0.773, 10.971], [2.504, 2.107, 16.088], [8.756, 4.537, 15.325], [5.905, 4.498, 19.464], [8.069, 2.85, 17.635], [10.377, 1.958, 12.568], [7.017, 10.767, 16.476], [3.499, 7.706, 15.619], [3.212, 9.317, 12.447], [1.688, 4.812, 16.104], [4.635, 7.9, 10.481], [6.675, 7.056, 16.986]]}, "run_times": ["melt and quench of 2 cells with the learned potential PET-MAD, 64 runs (158 atoms): 1,978 to 5,809 s each on 4 vCPUs (AMD EPYC, Intel Xeon).", "r²SCAN relaxation, 126 runs (158 atoms): 113 to 1,008 s each on 16 vCPUs (AMD EPYC, Intel Xeon).", "HSE06 single point, 3 runs (158 atoms): 393 to 486 s each on 16 vCPUs (AMD EPYC)."]}